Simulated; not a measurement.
{"formula": "MgZnTe2", "space_group": "Pmn2_1", "property": "lattice thermal conductivity", "of": {"temperature_K": 300}, "method": {"name": "the phonons' Boltzmann equation with three-phonon, four-phonon and isotope scattering, and wave-like tunnelling between branches, on forces from r²SCAN+rVV10", "program": "The DFT code, phono3py 4.13 and FourPhonon 1.3, with our own scripts for the force constants", "known_error": "In our test of r²SCAN near 300 K on 44 crystals that are bonded in three dimensions, it lay typically 13% above single crystals' measured values and 50% above polycrystals', and one in ten was off by a factor of 2."}, "notes": ["Mg and Zn are ordered here on sites with like surroundings, over which a real sample may mix them at random. The conductivity is the ordered model's. Scattering by disorder is left out, so the disordered alloy's may be several times lower, above all where it mixes unlike masses.", "The conductivity is a mean over directions, for the perfect lattice as it is at 0 K, whether or not that survives to this temperature.", "The force constants were fitted to the forces in 178 randomly displaced supercells, with Born charges found by perturbation theory with r²SCAN.", "The strongest bonds set the cubic forces' share, which says little of a loosely held atom.", "The carriers' medians are weighted by the heat that each mode carries, and that of the free path needn't be the product of the other two. These medians follow whichever modes still carry the heat, so more scattering can raise them.", "Branches are counted from the lowest at each wavevector.", "The phonons' mesh has 1,309 wavevectors, and a listed mode's share of the heat is that of all its equivalent wavevectors together. The modes nearest Γ also stand for the longer waves that the mesh misses, so their shares, and those of the lowest frequencies, depend on the mesh. The four-phonon rates are sampled at random, so the lifetime and share of a mode that is scattered mostly that way can be far off.", "Tunnelling between branches is in the conductivity, and is left out of the shares of the heat and of the medians.", "The grains' walls are taken to scatter every phonon. The values by axis within one grain include tunnelling.", "An element's sites are numbered in the order in which the structure lists them.", "Wavevectors q are in the reciprocal axes of the conventional cell.", "The values leave out spin–orbit coupling.", "The remaining notes are on the crystal's structure and ground state.", "The gap in r²SCAN+rVV10 is typically 20 to 30% too narrow, by our tests.", "With spin–orbit coupling a gap in r²SCAN+rVV10 is usually too narrow, so it needn't be nearer the real one than the gap without."], "values": {"conductivity_W_per_m_K": 11, "conductivity_by_axis_W_per_m_K": {"a": 12, "b": 10, "c": 10}, "isotopically_pure_conductivity_W_per_m_K": 11, "conductivity_in_100_nm_grains_W_per_m_K": 4.3, "conductivity_by_axis_within_one_100_nm_grain_W_per_m_K": {"a": 5.1, "b": 3.9, "c": 3.9}, "frequency_below_which_heat_is_carried_in_100_nm_grains_cm-1": {"50%": 47, "90%": 88}, "percent_of_heat_by_the_lowest_three_branches_in_100_nm_grains": 51, "lattice_thermal_diffusivity_mm2_per_s": 8.5, "isochoric_heat_capacity_MJ_per_m3_K": 1.28, "heat_carriers": {"median_free_path_nm": 260, "median_speed_km_per_s": 2.0, "median_lifetime_ps": 140, "percent_of_heat_capacity_that_carries_half_the_heat": 0.88}, "frequency_below_which_heat_is_carried_cm-1": {"50%": 31, "90%": 70}, "percent_of_heat_by_frequency_cm-1": {"0 to 20": 19, "20 to 30": 30, "30 to 40": 20, "40 to 50": 10, "50 to 60": 6, "60 to 70": 6, "70 to 80": 3, "80 to 90": 3, "over 90": 4}, "percent_of_heat_by_branch": {"1": 25, "2": 28, "3": 22, "4": 5, "5": 2, "6": 2, "7 to 24": 15}, "modes_that_carry_the_most_heat": [{"branch": 3, "at": "q = (1/17, 1/7, 1/11)", "equivalent_wavevectors": 8, "frequency_cm-1": 32, "speed_km_per_s": 3.6, "lifetime_ps": 180, "percent_of_heat": 3.1}, {"branch": 3, "at": "q = (1/17, 0, 1/11)", "equivalent_wavevectors": 4, "frequency_cm-1": 26, "speed_km_per_s": 3.9, "lifetime_ps": 260, "percent_of_heat": 2.9}, {"branch": 3, "at": "q = (0, 1/7, 1/11)", "equivalent_wavevectors": 4, "frequency_cm-1": 30, "speed_km_per_s": 4.0, "lifetime_ps": 220, "percent_of_heat": 2.7}, {"branch": 3, "at": "q = (1/17, 0, 0)", "equivalent_wavevectors": 2, "frequency_cm-1": 18, "speed_km_per_s": 3.9, "lifetime_ps": 390, "percent_of_heat": 2.3}, {"branch": 3, "at": "q = (0, 1/7, 0)", "equivalent_wavevectors": 2, "frequency_cm-1": 21, "speed_km_per_s": 3.8, "lifetime_ps": 300, "percent_of_heat": 2.1}, {"branch": 2, "at": "q = (1/17, 1/7, 1/11)", "equivalent_wavevectors": 8, "frequency_cm-1": 20, "speed_km_per_s": 2.3, "lifetime_ps": 250, "percent_of_heat": 1.8}, {"branch": 3, "at": "q = (1/17, 1/7, 0)", "equivalent_wavevectors": 4, "frequency_cm-1": 24, "speed_km_per_s": 3.5, "lifetime_ps": 200, "percent_of_heat": 1.8}, {"branch": 2, "at": "q = (1/17, 1/7, 0)", "equivalent_wavevectors": 4, "frequency_cm-1": 15, "speed_km_per_s": 2.2, "lifetime_ps": 450, "percent_of_heat": 1.7}], "heat_capacity_weighted_anharmonic_linewidth_percent_of_frequency": 1.0, "cubic_forces_at_classical_thermal_displacements_percent_of_harmonic": 22, "four_phonon_percent_of_heat_carrying_phonons_scattering": 18, "tunnelling_percent_of_conductivity": 1}, "structure": {"cell": {"a": 4.408, "b": 8.892, "c": 6.26}, "sites": [["Mg", "2a", 0, 0.1315, 0], ["Zn", "2a", 0, 0.6169, 0.0024], ["Te", "2a", 0, 0.3843, 0.2641], ["Te", "2a", 0, 0.8656, 0.2341]], "relaxed_in": "r²SCAN+rVV10", "starting_structure": "a calculated one from the Alexandria database"}, "ground_state": {"method": "r²SCAN+rVV10", "program": "dft", "energy_above_hull_meV_per_atom": 15, "magnetic_order": "none"}, "notes_on_the_results": {"notes": ["The conductivity would be 25% higher without four-phonon scattering, and unchanged in the relaxation-time approximation.", "Our own correction for the longest sound waves, which phono3py's mesh samples poorly, gives 11% of the conductivity.", "By the fitted force constants, the lowest optical mode at Γ is 46 cm⁻¹, moving the atoms mostly along a, with 78% of its kinetic energy on Te (61% on Te2 and 17% on Te1), 11% on Mg and 10% on Zn; and the lowest mode of the waves that double the cell, at q = (0, 1/2, 0), is 24 cm⁻¹, moving the atoms mostly along a, with 69% of its kinetic energy on Te (54% on Te1 and 14% on Te2) and 29% on Zn. Under 40 cm⁻¹ the fit can be off by tens of cm⁻¹, and can hide a weak instability. A mode can be low because its atoms are heavy, so these shares needn't show which atom is held most loosely.", "A separate calculation of its harmonic spectrum, by frozen waves, found no imaginary mode at its own wavevectors."]}, "run_times": {"this_property": ["Drawing of randomly displaced supercells: 2 s on 4 vCPUs (AMD EPYC).", "r²SCAN+rVV10 single point, 176 runs: from 7 s (32 atoms, 2×2×2 k-mesh) to 20 s (40 atoms, 2×2×2 k-mesh) on 16 vCPUs (AMD EPYC), summing to 31 min.", "r²SCAN+rVV10 single point, 6 runs (24 atoms, 8 k-points): 15 to 17 s each on 4 vCPUs, summing to 98 s.", "r²SCAN DFPT permittivity and Born charges with their ground state (8 atoms, 72 k-points, 192-point k-mesh for the density and further k-points of its own for the field's response): 47 s on 16 vCPUs (AMD EPYC).", "phono3py and FourPhonon, phonon Boltzmann transport with three-phonon scattering and randomly sampled four-phonon processes, after a fit of force constants to given forces (8 atoms, 1,309 three-phonon q-points): 5.2 min on 16 vCPUs (AMD EPYC).", "Together these used 9.9 vCPU-hours."]}}